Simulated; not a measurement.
{"formula": "CdGeN2", "space_group": "Pna2_1", "property": "point defect", "of": {"defect": "Al on Ge's site"}, "method": {"name": "HSE06 supercell at one k-point, with the atoms held where r²SCAN left them after a search in PBEsol, and corrected for its size", "program": "VASP 6.6.1, with our DFT code for the band gap and the permittivities, and pydefect 0.10.1 for the correction", "known_error": "Only two deep acceptors' levels were checked, which were 0.06 and 0.13 eV deeper than measured; it binds localised holes less deeply than our study in r²SCAN, by up to 2 eV in the widest gaps."}, "notes": ["Charges from +1 to −1 were calculated, in a supercell of 64 atoms whose images lie 10.4 Å apart. There, at one mean-value k-point, away from Γ, VASP relaxed nine defect structures with PBEsol, and then, with r²SCAN, the best at each charge that the defect held. A relaxation stops, often at its first step in the second functional, once it is predicted to gain under 4 meV more in the first or 8 meV in the second, and that gain is counted. One that runs out of steps may have up to 50 meV left. The size correction (after Kumagai and Oba) uses a static permittivity of 10.8 to 11.9 by axis.", "Only the nearest neighbours are listed, so longer bonds may be left out.", "The remaining notes are on the crystal's structure and ground state.", "The gap in r²SCAN is typically 20 to 30% too narrow, by our tests."], "values": {"host_band_gap_eV": 2.27, "stable_charges": [0, -1], "further_charges_may_be_stable": true, "transition_levels": [{"charges": "0/-1", "above_valence_band_eV": 0.53, "below_conduction_band_eV": 1.73}]}, "structure": {"cell": {"a": 5.613, "b": 6.891, "c": 5.425}, "sites": [["Cd", "4a", 0.0789, 0.1236, 0], ["Ge", "4a", 0.0662, 0.6254, 0.0033], ["N", "4a", 0.0475, 0.5928, 0.3435], ["N", "4a", 0.1143, 0.1576, 0.4151]], "relaxed_in": "r²SCAN", "starting_structure": "a calculated one from the Materials Project"}, "ground_state": {"method": "r²SCAN", "program": "our DFT code", "energy_above_hull_meV_per_atom": 0, "magnetic_order": "none"}, "notes_on_the_results": {"notes": ["VASP then ran HSE06 on two of the defect's structures and on the perfect cell, with the atoms held. Those are the states that were stable in r²SCAN or might become so, and the hybrid hasn't tested any other charge. The valence-band top is the perfect cell's highest level, moved by r²SCAN's step from its k-point to the true top, and the gap of 2.3 eV is HSE06's by our DFT code.", "As the Fermi level rises through the gap, the defect's charge goes from 0 to −1. (0/−1) lies 0.53 eV above the valence-band top and 1.73 eV below the conduction-band bottom. No positive state was found to be stable in the gap (but no starting structure put a second hole into the first one's distortion).", "Counting from the valence-band top, the study from r²SCAN's energies, in the same gap, has (0/−1) at 0.58 eV. That study's energy at a charge of 0 isn't plain r²SCAN's, whose self-interaction tends to spread a carrier. The trapped hole's energy is taken from its orbital, as calculated in the same structure without that carrier.", "At a charge of −1, it has 4 N at 1.86 Å, where Ge had 4 N at 1.86 Å. At a charge of 0, with one unpaired electron and 56% of the atoms' spin on one N, it has 4 N at 1.85 to 1.89 Å, where Ge had 4 N at 1.86 Å.", "With self-interaction taken out, the study in r²SCAN traps a hole 0.58 eV from the valence-band top, at a charge of 0. Methods can differ by half an eV or more on such a carrier, even on one structure."]}, "run_times": {"this_property": ["Our DFT code, r²SCAN single point (16 atoms, 48 k-points): 8 s on 4 vCPUs (Intel Xeon 6975P-C).", "Our DFT code, HSE06 single point with band energies (16 atoms, 90 k-points, bands at 1 k-point): 1.9 min on 16 vCPUs (AMD EPYC).", "Our DFT code, r²SCAN single point with band energies (16 atoms, 108 k-points, bands at 4 k-points): 14 s on 4 vCPUs (AMD EPYC 9R45).", "Our DFT code, r²SCAN DFPT Γ-point phonons, permittivity and Born charges with their ground state (16 atoms, 120 k-points, further k-points of its own for the field's response): 9 s on one H100 GPU.", "pydefect, finite-size charge corrections, 12 runs: 2 to 5 s each on 4 vCPUs (AMD EPYC), summing to 33 s.", "Its runs, timed or not, include those on the perfect crystal, and the semilocal search for the defect's structures."]}}